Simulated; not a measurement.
{"formula": "Ti6Co2N", "space_group": "P2_1/c", "property": "relaxed structure and formation energy", "method": {"name": "r²SCAN", "program": "dft", "known_error": "On alloys and other crystals with few anions or none in our tests, it missed measured formation enthalpies by 0.05 eV per atom and volumes by 1.5% on average. Its competing phases and elements may have used any of our builds. Put on one zero, their energies agreed within 0.13 meV per atom in nine of ten, but about one magnetic run in fifty ended in another state."}, "notes": ["A learned potential took the relaxation's first steps, and DFT finished it. No distortion of lower symmetry was looked for, except any that an order of spins or orbitals brings, so the crystal may be unstable against one.", "The hull is built from a list of measured and predicted phases of these elements, in the same method. Most of those were relaxed by a learned potential and then loosely by DFT, which in a few left the potential's cell as it was.", "In our tests the cohesive energies of 22 transition metals missed by 0.4 eV per atom on average, and a compound carries its elements' errors in proportion.", "The states at the Fermi level are averaged over about 0.1 eV.", "A label such as Ti1 counts that element's sites, in the structure's order.", "Our list of phases has no other structure of this formula, so none was compared."], "structure": {"cell": {"a": 5.452, "b": 5.729, "c": 9.719, "beta": 123.09}, "sites": [["Ti", "4e", 0.1256, 0.0271, 0.2436], ["Ti", "4e", 0.2526, 0.6978, 0.0574], ["Ti", "4e", 0.3602, 0.1948, 0.0582], ["Co", "4e", 0.2937, 0.069, 0.7558], ["N", "2a", 0, 0, 0]], "relaxed_in": "r²SCAN", "before_relaxation": {"source": "a calculated one from the Alexandria database", "space_group": "P2_1/c", "cell": {"a": 5.437, "b": 5.777, "c": 9.764, "beta": 122.72}, "sites": [["Ti", "4e", 0.1232, 0.0254, 0.2431], ["Ti", "4e", 0.2464, 0.6943, 0.056], ["Ti", "4e", 0.3648, 0.191, 0.0582], ["Co", "4e", 0.2991, 0.0811, 0.7547], ["N", "2a", 0, 0, 0]]}}, "values": {"formation_energy_eV_per_atom": -0.568, "energy_above_hull_meV_per_atom": 99, "cohesive_energy_eV_per_atom": 5.27, "band_gap_eV": 0.0, "states_at_fermi_level_per_eV_per_atom": 0.74, "unenhanced_sommerfeld_coefficient_mJ_per_K2_per_mol_of_atoms": 1.74, "density_g_per_cm3": 5.47, "volume_Å3_per_atom": 14.13, "magnetic_order": "none", "dimensions_of_bonding": 3, "is_polar": false, "nearest_neighbours_Å": {"Ti–N": 2.05, "Ti–Co": 2.32}, "neighbours": {"Ti1": "1 N at 2.08 Å, 2 Co at 2.35 and 2.47 Å and 10 Ti at 2.88 to 3.21 Å", "Ti2": "1 N at 2.09 Å, 3 Co (1 at 2.37, 1 at 2.51 and 1 at 2.96 Å) and 10 Ti at 2.91 to 3.26 Å", "Ti3": "1 N at 2.05 Å, 3 Co (1 at 2.32, 1 at 2.53 and 1 at 2.85 Å) and 10 Ti at 2.88 to 3.24 Å", "Co": "8 Ti (6 at 2.32 to 2.53 and 2 at 2.85 to 2.96 Å)", "N": "6 Ti (2 at 2.05, 2 at 2.08 and 2 at 2.09 Å) [NTi₆ octahedron]"}, "shortest_distances_of_other_pairs_Å": {"Co–Co": 3.68}, "lowest_mixture_of_other_formulas": [{"formula": "TiCo", "space_group": "Pm-3m", "share_of_atoms": 0.444, "formation_energy_eV_per_atom": -0.408, "structure_is_from": "the Materials Project"}, {"formula": "Ti2N", "space_group": "P4_2/mnm", "share_of_atoms": 0.333, "formation_energy_eV_per_atom": -1.458, "structure_is_from": "the Materials Project"}, {"formula": "Ti", "share_of_atoms": 0.222}], "energy_above_that_mixture_meV_per_atom": 99}, "notes_on_the_results": {"notes": ["The formation energy is relative to ω-Ti (lower in r²SCAN than its usual form), ferromagnetic fcc Co (lower in r²SCAN than its usual form) and N₂ molecules.", "No lower state came from starting with parallel or opposed spins."]}, "run_times": {"relaxation_and_ground_state": ["The learned potential PET-OMat, first guess at the structure, which DFT may not use (18 atoms): 12 s on 4 vCPUs (AMD EPYC).", "r²SCAN single point (18 atoms, 36 k-points, spin-polarised): 35 s on 4 vCPUs (Intel Xeon).", "r²SCAN single point, 11 runs: from 12 s (18 atoms, 200 k-points, light settings) to 78 s (18 atoms, 200 k-points, spin-polarised, light settings) on 16 vCPUs, summing to 6.9 min.", "r²SCAN relaxation (18 atoms, 168 k-points, 8 steps): 27 s on 16 vCPUs (Intel Xeon).", "r²SCAN single point with band energies (18 atoms, 200 k-points, bands at 226 k-points): 35 s on 16 vCPUs (Intel Xeon).", "Together these used 2.2 vCPU-hours."]}}